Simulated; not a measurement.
{"formula": "Zn2Ga8Al3", "space_group": "Cmmm", "property": "Bader charges", "method": {"name": "r²SCAN, with Bader's analysis of the density", "program": "our DFT code", "known_error": "In our tests on over 100 crystals, our DFT code's and VASP's mean charges of an element differed by 0.01 e in the median, and by about 0.3 e at most, in perchlorates, where our DFT code's match a calculation with all the electrons."}, "notes": ["Sites are numbered by element in the order of the structure's list, and are given only where an element's atoms differ by 0.05 e or more.", "A Bader charge is not an oxidation state: in a salt it's usually smaller, and in an alloy it also counts how the atoms share the space.", "Our own script averages the atoms' charges, and gives any maximum of the density on a bond between two like atoms of a non-metal or metalloid to those atoms.", "Electrons between the atoms, as in an electride, count as an atom's unless the density has a maximum there."], "values": {"mean_charges_e": {"Zn": -0.06, "Ga": -0.25, "Al": 0.72}, "charges_of_unlike_sites_e": {"Ga1": -0.29, "Ga2": -0.23, "Ga3": -0.25, "Al1": 0.62, "Al2": 0.77}, "mean_basin_volumes_Å3": {"Zn": 16.1, "Ga": 20.4, "Al": 13.2}}, "structure": {"cell": {"a": 8.333, "b": 13.962, "c": 4.034}, "sites": [["Zn", "4i", 0, 0.2639, 0], ["Ga", "4j", 0, 0.1435, 0.5], ["Ga", "4j", 0, 0.391, 0.5], ["Ga", "8p", 0.2444, 0.1364, 0], ["Al", "2a", 0, 0, 0], ["Al", "4h", 0.2351, 0, 0.5]], "relaxed_in": "r²SCAN", "starting_structure": "a calculated one from the Alexandria database"}, "ground_state": {"method": "r²SCAN", "program": "our DFT code", "energy_above_hull_meV_per_atom": 86, "magnetic_order": "none"}, "notes_on_the_results": {"notes": ["The remaining notes are on the crystal's structure and ground state.", "The crystal's relaxation began in space group C2/m with 13 atoms in the primitive cell, and ended within 0.03 Å of the higher symmetry of space group Cmmm."]}, "run_times": {"this_property": ["Our DFT code, r²SCAN single point with Bader charges (13 atoms, 432 k-points): 24 s on 16 vCPUs (Intel Xeon)."]}}